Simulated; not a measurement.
{"formula": "CsAu(SeO4)2", "space_group": "C2/m", "property": "effective masses", "method": {"name": "r²SCAN without spin–orbit coupling or phonons, as the bare bands' conductivity masses, averaged over each edge's carriers at 300 K", "program": "The DFT code and BoltzTraP2 26.3.1"}, "notes": ["A carrier's mass is the harmonic mean over directions.", "The distance to the next band is the least at one k-point, among the states within 0.1 eV of the edge.", "Spin–orbit coupling on its heavy atoms can change the masses markedly.", "Values are capped at 50 mₑ. A heavier mass is only rough, and the interpolation's noise can make it far too light.", "Coordinates of k are in the reciprocal axes of the conventional cell.", "The remaining notes are on the crystal's structure and ground state.", "In our tests on compounds of Rh, Ir, Pd, Pt or Au with oxygen or a halogen, the gap in r²SCAN was typically 30 to 50% narrower than HSE06's, which may itself be too wide."], "caution": "Some of these results are doubtful; see the notes after them.", "structure": {"cell": {"a": 10.831, "b": 5.298, "c": 7.909, "beta": 115.32}, "sites": [["Cs", "2a", 0, 0, 0], ["Au", "2d", 0, 0.5, 0.5], ["Se", "4i", 0.1949, 0, 0.6446], ["O", "4i", 0.1758, 0, 0.4314], ["O", "4i", 0.3467, 0, 0.8111], ["O", "8j", 0.1124, 0.2482, 0.6918]], "relaxed_in": "r²SCAN", "starting_structure": "a calculated one, made by putting other elements into a structure from the Materials Project or the Crystallography Open Database and relaxing it with the learned potential PET-OMat"}, "values": {"electron_mass_mₑ": 2.0, "electron_masses_by_direction_mₑ": {"along b": 0.69, "at 5° from c": 32, "at 5° from the normal to the bc plane": "over 50"}, "electron_density_of_states_mass_mₑ": 7.5, "effective_density_of_conduction_states_at_300_K_per_cm3": 5.2e+20, "conduction_bottom_at": "near k = (0, 0.49, 0.5)", "distance_to_the_next_conduction_band_eV": 3.03, "hole_mass_mₑ": 5.2, "hole_masses_by_direction_mₑ": {"along b": 1.8, "at 13° from the normal to the bc plane": "over 50", "at 13° from c": "over 50"}, "hole_density_of_states_mass_mₑ": 13, "effective_density_of_valence_states_at_300_K_per_cm3": 1.1e+21, "valence_top_at": "zone-boundary point k = (0.5, 0.5, 0)", "distance_to_the_next_valence_band_eV": 0.41}, "ground_state": {"method": "r²SCAN", "program": "dft", "energy_above_hull_meV_per_atom": 0, "magnetic_order": "none"}, "notes_on_the_results": {"notes": ["Electrons, whose edge lies at a point near k = (0, 0.49, 0.5): 0.69 mₑ along b, 32.2 at 5° from c and 180 at 5° from the normal to the bc plane, with a harmonic mean of 2.03. Their density-of-states mass, with all bands and valleys, is 7.51 mₑ. At the edge's own wavevector, the next band lies 3.52 eV higher. Among the states within 0.1 eV of the edge, that vertical distance falls to about 3.03 eV.", "The valence band comes within 0.02 eV of its top at a point near k = (0, 0.49, 0.5) too.", "Holes, whose edge lies at the zone-boundary point k = (0.5, 0.5, 0): 1.78 mₑ along b, 62 at 13° from the normal to the bc plane and 360 at 13° from c, with a harmonic mean of 5.17. Their band comes within 0.02 eV of that edge at a point near k = (0, 0.49, 0.5), where the gap counts as direct. Their density-of-states mass, with all bands and valleys, is 12.7 mₑ. At the edge's own wavevector, the next band lies 0.62 eV lower. Among the states within 0.1 eV of the edge, that vertical distance falls to about 0.41 eV.", "The gap of these bands, 1.89 eV, is well under HSE06's with spin–orbit coupling, 3.27, so their edges may be other states than the real ones, or have other shapes."], "on_the_method": {"known_error": "We have no test on bands as narrow as its holes', whose masses depend strongly on the functional, and whose real carriers often hop as small polarons."}}, "run_times": {"this_property": ["r²SCAN single point with band energies (12 atoms, 60 k-points, bands at 72 k-points): 15 s on 4 vCPUs (Intel Xeon).", "r²SCAN single point with band energies, 4 runs (12 atoms, 60 k-points): from 7 s (bands at 269 k-points) to 16 s (bands at 320 k-points) on 16 vCPUs (AMD EPYC), summing to 53 s.", "BoltzTraP2, band interpolation and Boltzmann transport (12 atoms, 3 bands, 602 irreducible k-points): 5 s on 4 vCPUs (Intel Xeon).", "Together these used 15 vCPU-minutes."]}}